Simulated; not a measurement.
{"formula": "Sr2BN2F", "space_group": "Pnma", "property": "point defect", "of": {"defect": "C on N's site", "site": ["N", "4c", 0.1472, 0.25, 0.9337]}, "method": {"name": "HSE06 supercell at one k-point, with the atoms held where r²SCAN left them after a search in PBEsol, and corrected for its size", "program": "VASP 6.6.1, with our DFT code for the band gap and the permittivities, and pydefect 0.10.1 for the correction", "known_error": "Only two deep acceptors' levels were checked, which were 0.06 and 0.13 eV deeper than measured."}, "notes": ["Each charge's spin was chosen at a k-point that splits degenerate levels, and in PBEsol unless another came close there, so a higher one may be the true one. Only the nearest neighbours are listed, so longer bonds may be left out.", "The remaining notes are on the crystal's structure and ground state.", "The gap in r²SCAN is typically 20 to 30% too narrow, by our tests."], "caution": "Some of these results are doubtful; see the notes after them.", "structure": {"cell": {"a": 9.865, "b": 3.908, "c": 10.197}, "sites": [["Sr", "4c", 0.0262, 0.25, 0.1616], ["Sr", "4c", 0.1767, 0.25, 0.5201], ["B", "4c", 0.2289, 0.25, 0.8276], ["N", "4c", 0.1472, 0.25, 0.9337], ["N", "4c", 0.3173, 0.25, 0.7293], ["F", "4c", 0.4538, 0.25, 0.1005]], "relaxed_in": "r²SCAN", "starting_structure": "a measured one from the Crystallography Open Database"}, "values": {"host_band_gap_eV": 3.74, "stable_charges": [1, 0, -1], "transition_levels": [{"charges": "+1/0", "above_valence_band_eV": 0.5, "below_conduction_band_eV": 3.24}, {"charges": "0/-1", "above_valence_band_eV": 1.6, "below_conduction_band_eV": 2.14}]}, "ground_state": {"method": "r²SCAN", "program": "our DFT code", "energy_above_hull_meV_per_atom": 0, "magnetic_order": "none"}, "notes_on_the_results": {"notes": ["Charges from +1 to −1 were calculated, in a supercell of 72 atoms whose images lie 9.9 Å apart. There, at one mean-value k-point, away from Γ, VASP relaxed ten defect structures with PBEsol, and then, with r²SCAN, the best at each charge that the defect held. A relaxation stops, often at its first step in the second functional, once it is predicted to gain under 4 meV more in the first or 8 meV in the second, and that gain is counted. One that runs out of steps may have up to 50 meV left. The size correction (after Kumagai and Oba) uses a static permittivity of 9.4 to 10.4 by axis. Of two sites it is on the one that is lowest at a charge of −1, by 0.06 eV in PBEsol. Its other charges were started only there, and on another site its levels may differ.", "VASP then ran HSE06 on three of the defect's structures and on the perfect cell, with the atoms held. Those are the states that were stable in r²SCAN or might become so, and the hybrid hasn't tested any other charge. The valence-band top is the perfect cell's highest level, moved by r²SCAN's step from its k-point to the true top, and the gap of 3.7 eV is HSE06's by our DFT code.", "As the Fermi level rises through the gap, the defect's charge goes from +1 to 0, then −1. (+1/0) lies 0.50 eV above the valence-band top and 3.24 eV below the conduction-band bottom. (0/−1) lies 1.60 eV above the valence-band top and 2.14 eV below the conduction-band bottom.", "Counting from the valence-band top, the study from r²SCAN's energies, in the same gap, has (+1/0) at 0.60 eV; (0/−1) at 1.66 eV.", "At a charge of −1, it has 1 B at 1.43 Å, where N had 1 B at 1.35 Å. At a charge of 0, with one unpaired electron and 80% of the atoms' spin on one C and one N, it has 1 B at 1.45 Å, where N had 1 B at 1.35 Å. At a charge of +1, with two unpaired electrons and 79% of the atoms' spin on one C and one N, it has 1 B at 1.46 Å, where N had 1 B at 1.35 Å.", "HSE06 often makes so wide a gap too narrow, by a few tenths of an eV or, in the widest, by over 2 eV, so levels may lie further from one edge or both than is given, and one just inside the true gap may be missed."]}, "run_times": {"this_property": ["Our DFT code, r²SCAN single point (24 atoms, 24 k-points): 14 s on 4 vCPUs (AMD EPYC).", "Our DFT code, HSE06 single point (24 atoms, 12 k-points): 58 s on 16 vCPUs (AMD EPYC).", "Our DFT code, r²SCAN single point with band energies (24 atoms, 48 k-points, bands at 4 k-points): 24 s on 4 vCPUs (AMD EPYC).", "Our DFT code, r²SCAN DFPT Γ-point phonons, permittivity and Born charges with their ground state (24 atoms, 24 k-points, further k-points of its own for the field's response): 51 s on 16 vCPUs (AMD EPYC).", "pydefect, finite-size charge corrections, 12 runs: 2 to 3 s each on 4 vCPUs (AMD EPYC), summing to 28 s.", "Its runs, timed or not, include those on the perfect crystal, and the semilocal search for the defect's structures."]}}